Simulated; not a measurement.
{"formula": "Ti3Fe2Ga3", "space_group": "P-62m", "property": "magnetic moments under pressure", "method": {"name": "r²SCAN, from cells of slightly less and more volume with the shape and atoms relaxed, at 0 K", "program": "dft", "known_error": "In our tests of r²SCAN on three strongly magnetic metals, the net moment's fall with pressure was within 12% of the measured one in two of them, but three times too small in YFe₂, and in 29 crystals whose d ln m/d ln V was 1 or more, another meta-GGA found no magnetic order in half, and typically differed by a factor of two in the rest."}, "notes": ["The remaining notes are on the crystal's structure and ground state.", "r²SCAN puts the magnetic metals Cr, Fe and Co too low in energy beside many of their compounds, so one that has been made can seem unstable, most of all where that element is among its competing phases.", "r²SCAN can give a metal moments that are too large, or that the real one lacks, and can choose the wrong order."], "structure": {"cell": {"a": 6.645, "c": 3.067}, "sites": [["Ti", "3f", 0.4202, 0, 0], ["Fe", "2d", "1/3", "2/3", 0.5], ["Ga", "3g", 0.7652, 0, 0.5]], "relaxed_in": "r²SCAN", "starting_structure": "a calculated one, made by putting other elements into a structure from the Materials Project or the Crystallography Open Database and relaxing it with the learned potential PET-OMat"}, "values": {"log_moment_slope_with_log_volume": 2.8, "hydrostatic_bulk_modulus_GPa": 117}, "ground_state": {"method": "r²SCAN", "program": "dft", "energy_above_hull_meV_per_atom": 88, "magnetic_order": "ferrimagnetic"}, "notes_on_the_results": {"notes": ["With 2% less and more volume (steps of 0.02 in ln V), and the shape and atoms relaxed, in the same magnetic order, the pressure changes by +2.46 and −2.24 GPa, which is a bulk modulus of 117 GPa. Each 1% of volume changes a by 0.28% and c by 0.44%.", "The integral of the spin density's size, which is 0.77 μB per atom, changes by −5.67% when squeezed and by +5.53% when stretched, so d ln m/d ln V is 2.80. The net moment changes by −0.061 and +0.055 μB per formula unit."]}, "run_times": {"this_property": ["r²SCAN relaxation in a fixed cell, 5 runs (8 atoms, 1,024 k-points, spin-polarised): from 20 s (1 step) to 32 s (3 steps) on 16 vCPUs (AMD EPYC), summing to 2.2 min."]}}